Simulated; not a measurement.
{"formula": "CuNi2(PO4)2", "space_group": "P2_1/c", "property": "magnetic ordering temperature, exchange couplings and magnons", "method": {"name": "r²SCAN+U (U = 2.4 eV on Ni) fit to collinear orders' energies, with a classical Monte Carlo", "program": "The DFT code and UppASD 6.0.2", "known_error": "On oxides and fluorides with a U it was mostly too low, and came within a quarter of the measured ordering temperature for 7 of 9 in our first test but only 1 of 11 in a second, where it gave 0.1 to 2 times the measured one, and it was far too high for a ferromagnetic iodide."}, "notes": ["The couplings are from the energies of collinear orders, with the relaxed crystal held. 24 runs were made, in cells of up to 52 atoms. The k-meshes have 16 to 36 points.", "In a ferrimagnet the Curie–Weiss temperature describes only the susceptibility far above the transition, and says little about the transition itself.", "This fit gave KCuF₃ five times its measured temperature, so with spins on Cu its temperatures may be far too high.", "The Curie–Weiss temperature is much rougher than an ordering temperature, and can have the wrong sign where couplings compete.", "A coupling's neighbours are the number of such pairs that an atom of its first site has, on average.", "With a U the couplings and magnons may still be too strong. Classical spins order too low, which can hide that in the temperature.", "The remaining notes are on the crystal's structure and ground state.", "r²SCAN+U can choose the wrong magnetic order, or give one to a crystal that really has none."], "caution": "Some of these results are doubtful; see the notes after them.", "values": {"curie_temperature_K": 46, "mean_field_temperature_K": 81, "curie_weiss_temperature_K": -65, "model_keeps_the_order": true, "magnon_bandwidth_meV": 63, "spin_wave_stiffness_meV_Å2": 59, "exchange_stiffness_pJ_per_m": 0.5, "mean_spins_with_what_they_induce_μB": {"Cu": 1.0, "Ni": 2.0}, "chief_couplings": [{"pair": "Ni–Ni", "distance_Å": 3.05, "neighbours": 1, "spins": "parallel", "J_meV": 1.11}, {"pair": "Ni–Ni", "distance_Å": 4.67, "neighbours": 2, "spins": "parallel", "J_meV": -2.06}, {"pair": "Ni–Ni", "distance_Å": 5.09, "neighbours": 1, "spins": "parallel", "J_meV": 0.69}, {"pair": "Ni–Ni", "distance_Å": 5.34, "neighbours": 1, "spins": "parallel", "J_meV": -0.77}, {"pair": "Cu–Ni", "distance_Å": 3.38, "neighbours": 2, "spins": "opposed", "J_meV": -5.73}, {"pair": "Cu–Ni", "distance_Å": 3.68, "neighbours": 2, "spins": "opposed", "J_meV": -5.88}, {"pair": "Cu–Ni", "distance_Å": 5.83, "neighbours": 2, "spins": "opposed", "J_meV": -4.16}]}, "structure": {"cell": {"a": 4.669, "b": 9.453, "c": 7.889, "beta": 125.62}, "sites": [["Cu", "2a", 0, 0, 0], ["Ni", "4e", 0.1762, 0.1246, 0.6489], ["P", "4e", 0.3415, 0.6776, 0.3503], ["O", "4e", 0.0826, 0.584, 0.1599], ["O", "4e", 0.2196, 0.6699, 0.8258], ["O", "4e", 0.2962, 0.1748, 0.1163], ["O", "4e", 0.3875, 0.6121, 0.5458]], "relaxed_in": "r²SCAN+U (U = 2.4 eV on Ni)", "starting_structure": "a calculated one from the Materials Project"}, "ground_state": {"method": "r²SCAN+U", "program": "dft", "energy_above_hull_meV_per_atom": 0, "magnetic_order": "ferrimagnetic"}, "notes_on_the_results": {"notes": ["They are fitted to E = −Σ J e·e over pairs of unit vectors, so a positive J favours parallel spins. There are 16 couplings, out to 6.0 Å, which take in those of longer bonds. Of the couplings, 9 are too small to tell from none, and taken as none. The fit has no separate term for one bond within that reach. The fit misses the energies by 0.30 meV per spin, where those energies span 21 meV per spin. So large a misfit could hide weak couplings that matter, so the results are rough.", "All of one atom's couplings add up to: Cu +31.5, Ni +12.7 meV. In such a sum each counts as positive where it favours this order. In the model, parallel spins lie 21 meV per spin above this order, with the structure held.", "In the model this order is stable against every small turn, so no spiral, canting or other order lies lower.", "The magnons are from linear spin-wave theory without anisotropy. Their stiffness is the geometric mean of three principal values that run from 26 to 130 meV Å².", "With the same couplings, quantum spins that all had one S would have mean-field and Curie–Weiss temperatures (S + 1)/S times as large as these classical ones. But the model's moments differ in size, and if the real spins do too, no such factor holds.", "The remaining notes are on the crystal's structure and ground state.", "The crystal has moments on Cu, which has no U, and in our tests on such compounds the gap in r²SCAN+U was typically a third of HSE06's."]}, "run_times": {"this_property": ["r²SCAN+U single point, 24 runs (spin-polarised): from 21 s (26 atoms, 36 k-points) to 2.0 min (52 atoms, 16 k-points) on 16 vCPUs, summing to 21 min.", "UppASD, classical Heisenberg Monte Carlo temperature scan with the model's ground state and spin waves (6 spins and 22 couplings per cell, supercells of some thousands of spins): 20 s on 16 vCPUs (AMD EPYC).", "Together these used 5.7 vCPU-hours."]}}